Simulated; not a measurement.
{"formula": "Er3Al5O12", "space_group": "Ia-3d", "property": "band gap under pressure", "method": {"name": "r²SCAN, from cells of slightly less and more volume with the shape and atoms relaxed, at 0 K", "program": "our DFT code", "known_error": "In our tests of r²SCAN on nine mostly stiff crystals without moments, the gap's dE/d ln V was on average 1.0 eV from the measured one and its dE/dP 7 meV per GPa, though a soft crystal's error per GPa can be many times that; none of those tests used our PAW files with 4f in the core."}, "notes": ["With 4f held in the core, the band edges are those of the other electrons, and the real crystal may have a 4f level between them.", "The remaining notes are on the crystal's structure and ground state.", "Er is calculated as trivalent, with its 4f electrons held in the core, so their moment and levels are left out. Its PAW file is pslibrary's, regenerated with an added f projector that was set by agreement with VASP.", "The gap in r²SCAN is usually too narrow, but the 4f levels that are left out, above all Pr's and Tb's, can really lie inside a wide gap, and make the real one narrower still."], "caution": "Some of these results are doubtful; see the notes after them.", "values": {"gap_slope_with_pressure_meV_per_GPa": 3.3, "gap_slope_with_log_volume_eV": -0.63, "least_direct_gap_slope_with_log_volume_eV": -0.63, "hydrostatic_bulk_modulus_GPa": 194}, "structure": {"cell": {"a": 11.932}, "sites": [["Er", "24c", 0.125, 0, 0.25], ["Al", "16a", 0, 0, 0], ["Al", "24d", 0.375, 0, 0.25], ["O", "96h", 0.0301, 0.0517, 0.6493]], "relaxed_in": "r²SCAN", "starting_structure": "a measured one from the Crystallography Open Database"}, "ground_state": {"method": "r²SCAN", "program": "our DFT code", "energy_above_hull_meV_per_atom": 0, "band_gap_eV": 5.33, "magnetic_order_without_4f_moments": "none"}, "notes_on_the_results": {"notes": ["With 2% less and more volume (steps of 0.02 in ln V), and the shape and atoms relaxed, the pressure changes by +4.06 and −3.72 GPa, which is a bulk modulus of 194 GPa.", "The r²SCAN gap changes by +11 meV when squeezed and by −14 meV when stretched, so dE/d ln V is −0.63 eV and dE/dP is 3.3 meV per GPa.", "The gap stays direct, so the least direct gap has nearly the same slope.", "A slope of under 1 eV in the volume is within the method's error, so even its sign is unsure."]}, "run_times": {"this_property": ["Our DFT code, r²SCAN relaxation in a fixed cell, 3 runs (80 atoms, 4×4×4 k-mesh): from 17 s (1 step) to 40 s (4 steps) on 16 vCPUs (AMD EPYC), summing to 91 s.", "Our DFT code, r²SCAN single point with band energies, 6 runs (80 atoms, 3×3×3 k-mesh, bands at 16 k-points): 14 to 21 s each on 16 vCPUs (AMD EPYC), summing to 1.8 min.", "Together these used 54 vCPU-minutes."]}}